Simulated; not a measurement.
{"formula": "Y4PdCu3", "space_group": "Pmm2", "property": "electric field gradients and quadrupole couplings", "method": {"name": "r²SCAN", "program": "our DFT code", "known_error": "In our tests on 74 crystals, 83 quadrupole couplings of various elements lay typically 10% from the measured ones, and within 25% four times in five, though small ones can be far off."}, "notes": ["The gradients are for atoms at rest. Vzz is the tensor's principal value of largest size. A coupling is the size of eQVzz/h, for the isotope's tabulated quadrupole moment Q (Stone, IAEA, INDC(NDS)-0833, 2021). A site's number counts its element's sites in the structure's order.", "The gradient at Pd is what is left of large parts that cancel. In our repeats of gradients over 0.3 × 10²¹ V/m² that passed our other checks, our DFT code's and VASP's sizes differed by over a quarter at 3 of 36 sites of Pd and 12 of 55 of Pt."], "caution": "Some of these results are doubtful; see the notes after them.", "values": {"sites": {"Y1": {"Vzz_1e21_V_per_m2": 1.58, "asymmetry": 0.94}, "Y2": {"Vzz_1e21_V_per_m2": 2.71, "asymmetry": 0.84}, "Y3": {"Vzz_1e21_V_per_m2": 1.17, "asymmetry": 0.39}, "Y4": {"Vzz_1e21_V_per_m2": 3.4, "asymmetry": 0.59}, "Pd": {"Vzz_1e21_V_per_m2": -8.3, "asymmetry": 0.23, "isotope": "105Pd", "quadrupole_coupling_size_MHz": 132, "highest_NQR_line_MHz": 39.3}, "Cu1": {"Vzz_1e21_V_per_m2": -4.03, "asymmetry": 0.13, "Vzz_axis": "along b", "isotope": "63Cu", "quadrupole_coupling_size_MHz": 21.4, "highest_NQR_line_MHz": 10.7}, "Cu2": {"Vzz_1e21_V_per_m2": -4.69, "asymmetry": 0.34, "Vzz_axis": "along b", "isotope": "63Cu", "quadrupole_coupling_size_MHz": 25.0, "highest_NQR_line_MHz": 12.7}, "Cu3": {"Vzz_1e21_V_per_m2": -4.81, "asymmetry": 0.41, "Vzz_axis": "along b", "isotope": "63Cu", "quadrupole_coupling_size_MHz": 25.6, "highest_NQR_line_MHz": 13.1}}}, "structure": {"cell": {"a": 3.744, "b": 4.494, "c": 10.357}, "sites": [["Y", "1a", 0, 0, 0], ["Y", "1b", 0, 0.5, 0.2766], ["Y", "1c", 0.5, 0, 0.4986], ["Y", "1d", 0.5, 0.5, 0.7765], ["Pd", "1a", 0, 0, 0.7152], ["Cu", "1b", 0, 0.5, 0.561], ["Cu", "1c", 0.5, 0, 0.2085], ["Cu", "1d", 0.5, 0.5, 0.0673]], "relaxed_in": "r²SCAN", "starting_structure": "a calculated one from the Alexandria database"}, "ground_state": {"method": "r²SCAN", "program": "our DFT code", "energy_above_hull_meV_per_atom": 6, "magnetic_order": "none"}, "notes_on_the_results": {"notes": ["By Löwdin's projections, Cu1's d orbitals hold 9.70 electrons, and dxy + dx²−y² − (dxz + dyz)/2 − dz² is 0.00, with z along the axis of Vzz; Cu2's d orbitals hold 9.70 electrons, and dxy + dx²−y² − (dxz + dyz)/2 − dz² is 0.00, with z along the axis of Vzz; Cu3's d orbitals hold 9.69 electrons, and dxy + dx²−y² − (dxz + dyz)/2 − dz² is 0.00, with z along the axis of Vzz. These counts move charge from anions to cations, so they compare only between sites with like neighbours, and to about 0.03 electron. A positive imbalance makes Vzz more positive, but uneven p orbitals, which aren't counted, often outweigh it.", "At Y1, Y2, Y3, Y4 and Pd, a coarser mesh of k-points may change the gradient by up to a quarter, or by 0.04 × 10²¹ V/m² where it is small.", "Where the asymmetry is near 1, Vzz's sign and axis say little."]}, "run_times": {"this_property": ["Our DFT code, r²SCAN single point with electric field gradients, 2 runs (8 atoms): 43 s (1,100 k-points) and 80 s (2,340 k-points) on 16 vCPUs (Intel Xeon).", "Our DFT code, r²SCAN single point (8 atoms, 504 k-points): 35 s on 4 vCPUs (AMD EPYC).", "Together these used 35 vCPU-minutes."]}}